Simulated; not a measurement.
{"formula": "C15H12ClF2N3O3", "space_group": "P-1", "property": "relaxed structure and formation energy", "method": {"name": "r²SCAN+rVV10", "program": "dft", "known_error": "On molecular and organic crystals with hydrogen in our tests, none with a Hubbard U, it put 14 formation energies 0.1 eV per atom below their measured enthalpies, and made volumes 5% too small, on average. Its competing phases and elements may have used any of our builds. Put on one zero, their energies agreed within 0.13 meV per atom in nine of ten, but about one magnetic run in fifty ended in another state."}, "notes": ["The hull is built from a list of measured and predicted phases of these elements, in the same method. Most of those were relaxed by a learned potential and then loosely by DFT, which in a few left the potential's cell as it was.", "The formation energy leaves out zero-point energy, which matters with so much hydrogen.", "The cohesive energy is relative to free atoms, and not to free molecules.", "An organic compound can lie far above the hull and still keep, since its bonds change only over high barriers.", "The groups are judged by their atoms' distances, and leave out bonds to metals.", "A label such as C1 counts that element's sites, in the structure's order.", "The formation energy is relative to graphite, H₂ molecules, O₂ molecules, N₂ molecules, Cl₂ molecules and F₂ molecules.", "Our list of phases has no other structure of this formula, so none was compared."], "caution": "Some of these results are doubtful; see the notes after them.", "values": {"formation_energy_eV_per_atom": -0.325, "energy_above_hull_meV_per_atom": 287, "cohesive_energy_eV_per_atom": 5.04, "band_gap_eV": 1.74, "gap_is_direct": false, "least_direct_gap_eV": 1.76, "density_g_per_cm3": 1.77, "volume_Å3_per_atom": 9.27, "magnetic_order": "none", "covalent_groups_of_non_metals_per_formula_unit": {"C15H12ClF2N3O3": 1}, "dimensions_of_bonding": 0, "is_polar": false, "nearest_neighbours_Å": {"C–H": 1.08, "C–O": 1.22, "C–N": 1.31, "C–F": 1.34, "C–C": 1.37, "C–Cl": 1.79}, "neighbours": {"C1": "1 O at 1.22 Å and 2 N at 1.38 and 1.39 Å", "C2 and C4": "3 H at 1.08 to 1.09 Å and 1 N at 1.46 Å", "C3": "1 O at 1.22 Å, 1 N at 1.39 Å and 1 C at 1.47 Å", "C5, C8 and C12": "3 C at 1.39 to 1.52 Å", "C6": "2 N at 1.31 and 1.38 Å and 1 C at 1.42 Å", "C7": "2 F at 1.34 and 1.36 Å (104° apart), 1 C at 1.52 Å and 1 Cl at 1.79 Å", "C9, C11 and C15": "1 H at 1.08 Å and 2 C at 1.37 to 1.42 Å (C–C–C 120 to 122°)", "C10": "3 H at 1.09 Å and 1 O at 1.43 Å", "C13": "1 N at 1.35 Å and 2 C at 1.43 Å", "C14": "1 O at 1.34 Å and 2 C at 1.38 and 1.43 Å", "H1, H2, H3, H4, H5, H6, H7, H8, H9, H10, H11 and H12": "1 C at 1.08 to 1.09 Å", "O1 and O2": "1 C at 1.22 Å", "O3": "2 C at 1.34 and 1.43 Å (117° apart)", "N1 and N2": "3 C at 1.38 to 1.46 Å", "N3": "2 C at 1.31 and 1.35 Å (118° apart)", "Cl": "1 C at 1.79 Å", "F1 and F2": "1 C at 1.34 to 1.36 Å"}, "lowest_mixture_of_other_formulas": [{"formula": "C", "share_of_atoms": 0.375}, {"formula": "NH4HF2", "space_group": "Pmna", "share_of_atoms": 0.222, "formation_energy_eV_per_atom": -1.183, "structure_is_from": "the Materials Project"}, {"formula": "NH4Cl", "space_group": "P-43m", "share_of_atoms": 0.167, "formation_energy_eV_per_atom": -0.706, "structure_is_from": "the Materials Project"}, {"formula": "NH4HCO3", "space_group": "Pccn", "share_of_atoms": 0.139, "formation_energy_eV_per_atom": -0.965, "structure_is_from": "the Materials Project"}, {"formula": "C3H3O3N3", "space_group": "C2/c", "share_of_atoms": 0.056, "formation_energy_eV_per_atom": -0.711, "structure_is_from": "the Materials Project"}, {"formula": "CO2", "space_group": "Pa-3", "share_of_atoms": 0.042, "formation_energy_eV_per_atom": -1.384, "structure_is_from": "the Materials Project"}], "energy_above_that_mixture_meV_per_atom": 287}, "structure": {"cell": {"a": 8.503, "b": 9.258, "c": 9.911, "alpha": 115.69, "beta": 101.83, "gamma": 97.21}, "sites": [["C", "2i", 0.0259, 0.2781, 0.0028], ["C", "2i", 0.0994, 0.9689, 0.245], ["C", "2i", 0.1046, 0.2521, 0.7687], ["C", "2i", 0.1758, 0.5068, 0.2603], ["C", "2i", 0.2046, 0.4234, 0.8616], ["C", "2i", 0.2305, 0.503, 0.0261], ["C", "2i", 0.2384, 0.455, 0.6263], ["C", "2i", 0.2875, 0.5079, 0.8002], ["C", "2i", 0.3453, 0.0535, 0.8763], ["C", "2i", 0.3427, 0.913, 0.5638], ["C", "2i", 0.3533, 0.1264, 0.0356], ["C", "2i", 0.4147, 0.6537, 0.9027], ["C", "2i", 0.4285, 0.7199, 0.0662], ["C", "2i", 0.4527, 0.1276, 0.8249], ["C", "2i", 0.4712, 0.2671, 0.1449], ["H", "2i", 0.0584, 0.0461, 0.1939], ["H", "2i", 0.0937, 0.0194, 0.3646], ["H", "2i", 0.0968, 0.4286, 0.2877], ["H", "2i", 0.1516, 0.6293, 0.3046], ["H", "2i", 0.2255, 0.9613, 0.241], ["H", "2i", 0.2146, 0.9228, 0.5555], ["H", "2i", 0.2534, 0.9394, 0.7954], ["H", "2i", 0.2639, 0.0667, 0.0706], ["H", "2i", 0.3059, 0.5199, 0.3127], ["H", "2i", 0.3656, 0.8177, 0.5967], ["H", "2i", 0.3684, 0.8844, 0.4531], ["H", "2i", 0.4733, 0.3191, 0.2661], ["O", "2i", 0.0551, 0.7849, 0.9394], ["O", "2i", 0.1072, 0.1598, 0.6372], ["O", "2i", 0.4557, 0.0677, 0.6758], ["N", "2i", 0.0094, 0.1976, 0.8437], ["N", "2i", 0.1401, 0.4287, 0.0904], ["N", "2i", 0.3331, 0.6475, 0.1235], ["Cl", "2i", 0.3651, 0.3302, 0.5282], ["F", "2i", 0.0789, 0.3763, 0.5524], ["F", "2i", 0.256, 0.5904, 0.6047]], "relaxed_in": "r²SCAN+rVV10", "before_relaxation": {"source": "a measured one from the Crystallography Open Database", "space_group": "P-1", "cell": {"a": 8.685, "b": 9.399, "c": 10.044, "alpha": 115.55, "beta": 101.08, "gamma": 98.71}, "sites": [["C", "2i", 0.0286, 0.2786, 0.0003], ["C", "2i", 0.0962, 0.9671, 0.2441], ["C", "2i", 0.1081, 0.2526, 0.7696], ["C", "2i", 0.1738, 0.5059, 0.2537], ["C", "2i", 0.2087, 0.4237, 0.8617], ["C", "2i", 0.2325, 0.5032, 0.0233], ["C", "2i", 0.2476, 0.4539, 0.6298], ["C", "2i", 0.2926, 0.5081, 0.8017], ["C", "2i", 0.3471, 0.0534, 0.8778], ["C", "2i", 0.3471, 0.9184, 0.5698], ["C", "2i", 0.3528, 0.126, 0.0344], ["C", "2i", 0.4173, 0.654, 0.9034], ["C", "2i", 0.4286, 0.7203, 0.0632], ["C", "2i", 0.4548, 0.1277, 0.8289], ["C", "2i", 0.4672, 0.2655, 0.1419], ["H", "2i", 0.0622, 0.034, 0.1973], ["H", "2i", 0.0914, 0.0157, 0.3508], ["H", "2i", 0.1024, 0.4382, 0.2809], ["H", "2i", 0.1532, 0.6142, 0.2908], ["H", "2i", 0.2079, 0.9624, 0.2427], ["H", "2i", 0.2366, 0.9303, 0.5671], ["H", "2i", 0.2688, 0.9531, 0.806], ["H", "2i", 0.2742, 0.0759, 0.066], ["H", "2i", 0.2877, 0.5174, 0.3016], ["H", "2i", 0.3627, 0.8321, 0.5969], ["H", "2i", 0.3631, 0.8893, 0.4682], ["H", "2i", 0.4702, 0.3094, 0.2474], ["O", "2i", 0.0522, 0.7838, 0.9432], ["O", "2i", 0.1101, 0.1622, 0.641], ["O", "2i", 0.4622, 0.0691, 0.6821], ["N", "2i", 0.0128, 0.1988, 0.8435], ["N", "2i", 0.1414, 0.4283, 0.0863], ["N", "2i", 0.3327, 0.6468, 0.1196], ["Cl", "2i", 0.3669, 0.3311, 0.5355], ["F", "2i", 0.09, 0.3769, 0.5579], ["F", "2i", 0.269, 0.5862, 0.6073]]}}, "measured": ["Measured at 173 K: a = 8.685 Å, b = 9.399 Å, c = 10.044 Å, α = 115.55°, β = 101.08° and γ = 98.71° (Dudkin et al., Organic & biomolecular chemistry, 2013; COD 7152992). The relaxed volume is 4.7% smaller. In the measured cell, the relaxed fractional coordinates put every atom but H within 0.13 Å of its measured place, and every H within 0.19 Å. A measured place of H is often rough, above all where it was found with X-rays, which hardly see H and put it too near the atom that it is bonded to."], "notes_on_the_results": {"notes": ["DFT reaches this structure both by itself and after a learned potential has taken the relaxation's first steps. No distortion of lower symmetry was looked for, except any that an order of spins or orbitals brings, so the crystal may be unstable against one.", "The strongest bonds, judged by their lengths, form separate C₁₅H₁₂O₃N₃ClF₂ groups, and the shortest contact between those is H–F at 2.23 Å. Between atoms other than H it is O–O at 3.02 Å.", "No moments survive from a start with parallel spins.", "The band gap is indirect, from the zone-boundary point k = (0, 0, 0.5) to the zone-boundary point k = (0, 0.5, −0.5). The least direct gap lies at the zone-boundary point k = (0.5, 0.5, −0.5). Here k is in the reciprocal axes of the conventional cell.", "In our tests on crystals of molecules, so narrow a gap in r²SCAN+rVV10 was typically 25 to 40% narrower than HSE06's, which may itself be too narrow."]}, "run_times": {"relaxation_and_ground_state": ["The learned potential PET-MAD, first guess at the structure, which DFT may not use (72 atoms): 72 s on 4 vCPUs (AMD EPYC).", "r²SCAN+rVV10 single point, 2 runs (72 atoms, 18 k-points, spin-polarised): 27 to 29 s each on 16 vCPUs (Intel Xeon).", "r²SCAN+rVV10 relaxation, 5 runs (72 atoms): from 27 s (18 k-points, 2 steps) to 1.9 min (18 k-points, 15 steps) on 16 vCPUs (Intel Xeon), summing to 5.3 min.", "r²SCAN+rVV10 single point with band energies, 2 runs (72 atoms, 18 k-points): 30 s (bands at 38 k-points) and 34 s (bands at 76 k-points) on 16 vCPUs (Intel Xeon).", "Together these used 2.0 vCPU-hours."]}}